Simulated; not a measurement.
{"property": "formation energy and charge levels of a defect in a 2D semiconductor or insulator", "host": "monolayer MoSe₂ (2H)", "formula": "MoSe2", "defect": "Ni on a site of Mo beside an adatom of H", "symbol": "Ni_Mo–H_ad", "series": ["Atoms on a site of Mo, beside an adatom of H, in monolayer MoSe₂, with what is put in changing", "Monolayers with Ni on the site of a cation beside H as an adatom, with the host changing"], "method": "Plane-wave PAW DFT in our DFT code, on a free-standing monolayer that repeats only in its plane, with no symmetry and no vibrations. r²SCAN+rVV10 made 110 rough relaxations in a cell of 48 sites at one k-point, from different sites, remade bonds, random moves and net spins, and from the lowest neutral shapes among 120 relaxations in a learned potential. The search had no starts from the learned potential PET-MAD. In 3,051 other cases its starts gave a neutral form over 0.1 eV (4% of a typical gap) below the other first starts' in 1.0%, and such a form of another defect in 2.4%. That test covered only neutral states. r²SCAN+rVV10 relaxed the lowest few at each charge in the main cell of 108 sites at Γ, and HSE06, which has no dispersion here, relaxed the lowest few of those, and each charge's shape at the next. r²SCAN+rVV10 also tried HSE06's lowest. rev-vdW-DF2 relaxed only r²SCAN+rVV10's lowest, or failing that HSE06's. Each of these three functionals has its own lattice, which is held. Forces were brought under 0.025 eV/Å. The charges from −2 to +2 were tried. The screened hybrid is a single point on HSE06's structure. It is r²SCAN with a share of exact exchange that follows the sheet's calculated screening, from 6% at short range to 100% at long range. Spin–orbit coupling is only in the values that name it, which are single points with any moment along the normal. Each listed charge's lowest state in the main cell was tested by our DFT code's search for lower electronic states. A charged cell is corrected to a lone defect by our own form of the dielectric-slab correction (after Komsa and others, Phys. Rev. X 4, 031044), with r²SCAN+rVV10's static polarisabilities and the far atoms' potentials. The large cell has 243 sites.", "lab_check_and_known_error": "This kind missed its lab check for levels, sites and ionisation energies, and passed it for the type of doping. The levels were measured by tunnelling in Mo and W dichalcogenides on substrates, while these sheets are free, and are themselves uncertain by 0.1 to 0.35 eV. With spin–orbit shifts added, HSE06's one-electron levels missed 21 measured depths by 0.30 eV on average (14% of the gap, against a mark of 10%), mostly by being shallower, and ordered 87% of clearly different pairs rightly. Its charge transition levels missed 12 by 0.29 eV (15%), the screened hybrid's by 0.27 (14%), and both ordered only 55% rightly. HSE06 had the measured type of doping in 24 of 26 cases, and the site, shape or spin in 10 of 14, some of them measured on thicker crystals, and two hosts' ionisation energies missed by 3% on average. Before doubtful measurements were set aside those were 25 of 29, 10 of 15 and, for three hosts, 6%. No formation energy was checked against a measurement. In r²SCAN+rVV10, and mostly in Mo and W dichalcogenides, a cell about twice as large moved formation energies and levels by 0.02 eV on average (under 1% of the mean energy or gap), though a shallow carrier's can move by 0.2. In that functional VASP repeated 49 formation energies to 0.02 eV on average (0.7% of their mean size), and 99 levels to under 0.01 eV (0.3% of the gap). In 59 cases from across this kind, a search with three times the starts found an HSE06 state that was over 0.1 eV lower (4% of a typical gap) at 10 of 195 charges, by up to 0.85 eV, though at none in a Mo or W dichalcogenide.", "definitions": "A defect counts as named while its guests stay near their sites and no other atom leaves its own by most of a bond. Other defects of the same atoms, such as swaps, weren't searched in full. Charge transition levels are thermodynamic, between the lowest shapes and spins found at each charge, and include the weakly screened energy of charging a sheet in vacuum. Of the band gaps, only the screened hybrid's and G₀W₀'s have that energy too, so a level just beyond another method's edge (a negative depth) can be inside a free sheet's gap. The screened hybrid's depths can be a few tenths of an eV too large, as its gap is mostly wider than G₀W₀'s and lacks spin–orbit coupling. A substrate or a dielectric would narrow the gap, and make donors and acceptors shallower. A carrier spreads over the cell if its mean weight on the outer half of the atoms is over 60% of that on all. A charge that is only such a carrier isn't counted, and a method that doesn't hold a charge has no value for its levels. A defect that is positive at mid-gap acts as a donor, and one that is negative as an acceptor, while a neutral one may still be a deep trap. There two charges are given where a level lies within 0.1 eV, and a neutral defect's spread carrier counts as given up. The screening length is 2π times the in-plane polarisability. One-electron levels are Kohn–Sham eigenvalues above that method's valence band, aligned by the far atoms with no charge correction. They're among the ten bands on either side of the last filled one, less those that spread over the cell. Without spin or spin–orbit coupling each holds two electrons. HSE06's solid reservoirs have r²SCAN+rVV10's cells, which are scaled to its own minimum unless they hold layers, chains or molecules. In a limit that is rich in one of the host's elements, the monolayer sets the other's, and no further compound is considered. A method in which the monolayer is unstable against its elements has no such limits. Heights count from the bent sheet, and nearest atoms are in Å from the defect's middle, with z along the normal. Moments are Hirshfeld's. A small v is a vacancy.", "notes": ["The functionals differ over magnetic metals, and HSE06 suits them least, so formation energies from metallic Ni are less sure, though the levels don't rest on that. In HSE06, r²SCAN+rVV10 and rev-vdW-DF2 that metal has 0.9, 0.7 and 0.6 μB, and a cohesion of 3.4, 4.8 and 4.9 eV an atom.", "Ni_Mo–H_ad(+1) has another spin within 0.05 eV in HSE06, so its spin is undecided.", "Ni_Mo–H_ad(+1) has opposed moments in HSE06, which favours them, so it may be a broken-symmetry stand-in for the true spin state. Its largest moment is 0.6 μB there, and 0.5 in r²SCAN+rVV10.", "Ni_Mo–H_ad(0) has opposed moments in HSE06, which favours them, so it may be a broken-symmetry stand-in for the true spin state. Its largest moment is 0.5 μB there, and 0.4 in r²SCAN+rVV10.", "Ni_Mo–H_ad(-1) has opposed moments in HSE06, which favours them, so it may be a broken-symmetry stand-in for the true spin state. Its largest moment is 0.5 μB there, and 0.0 in r²SCAN+rVV10.", "Ni_Mo–H_ad(-2) has opposed moments in HSE06, which favours them, so it may be a broken-symmetry stand-in for the true spin state. Its largest moment is 0.6 μB there, and 0.4 in r²SCAN+rVV10.", "In r²SCAN+rVV10 the level to the charge +2 lies well inside the valence band, and isn't listed."], "host_values": {"lattice_constants_Å": {"HSE06": [3.281], "r²SCAN+rVV10": [3.304], "rev-vdW-DF2": [3.304]}, "bonds_in_HSE06_Å": {"Mo–Se": [2.51]}, "band_gap_eV": {"HSE06": 1.98, "screened hybrid": 2.44, "r²SCAN+rVV10": 1.57, "rev-vdW-DF2": 1.49, "r²SCAN+rVV10 with spin–orbit coupling": 1.46, "G₀W₀ from r²SCAN, on HSE06's structure": 2.18}, "valence_band_from_the_vacuum_eV": {"HSE06": -5.72, "screened hybrid": -5.99, "r²SCAN+rVV10": -5.58, "rev-vdW-DF2": -5.53, "r²SCAN+rVV10 with spin–orbit coupling": -5.48}, "static_screening_length_in_r²SCAN+rVV10_Å": 49.5, "carriers_trapped_by_the_perfect_sheet": {"about": "In the same cells and methods, the sheet with no defect was searched for a pair of holes or of electrons that traps itself, from joined atoms and broken bonds, and in HSE06 for a single carrier, from a few distortions. A positive depth means that they are lower trapped than in the band, and a negative one that the state is metastable. No barrier to trapping was calculated, and none of this was checked against a measurement.", "states": [{"carriers": "an electron", "structure_in_HSE06": "No bond is made or broken. The largest moment is 0.53 μB, on Mo.", "transition": "(0/-1)", "below_the_conduction_band_eV": {"HSE06": -0.29, "screened hybrid": -0.07}}]}, "formation_energy_eV_per_formula_unit": {"HSE06": -2.31, "r²SCAN+rVV10": -2.05, "rev-vdW-DF2": -1.85}}, "formation_energy_when_neutral_eV": {"from fcc Ni, H₂ gas and bcc Mo": {"HSE06": 3.64, "r²SCAN+rVV10": 3.45, "rev-vdW-DF2": 3.4, "r²SCAN+rVV10 in the large cell": 3.45}, "on the two limits": "They are lower bounds, since a guest's own compounds with the host's elements may form first, which can raise them by several eV.", "Mo-rich, with Ni from fcc Ni and H from H₂ gas": {"HSE06": 3.64, "r²SCAN+rVV10": 3.45, "rev-vdW-DF2": 3.4}, "Se-rich, with Ni from fcc Ni and H from H₂ gas": {"HSE06": 1.33, "r²SCAN+rVV10": 1.41, "rev-vdW-DF2": 1.55}}, "energy_to_part_it_into_its_two_neutral_defects_eV": {"HSE06": 2.13, "r²SCAN+rVV10": 2.03, "rev-vdW-DF2": 2.05}, "charge_with_the_Fermi_level_at_mid_gap": {"HSE06": "0", "screened hybrid": "0", "r²SCAN+rVV10": "0", "rev-vdW-DF2": "0"}, "charges_stable_within_the_gap": {"HSE06": [1, 0, -1], "screened hybrid": [1, 0, -1]}, "charge_transition_levels": [{"transition": "(+1/0)", "from_the_vacuum_eV": {"HSE06": -5.26, "screened hybrid": -5.25, "r²SCAN+rVV10": -5.29, "rev-vdW-DF2": -5.38, "r²SCAN+rVV10 with spin–orbit coupling": -5.28, "r²SCAN+rVV10 in the large cell": -5.29}, "above_the_valence_band_eV": {"HSE06": 0.46, "screened hybrid": 0.73, "r²SCAN+rVV10": 0.29, "rev-vdW-DF2": 0.15, "r²SCAN+rVV10 with spin–orbit coupling": 0.2, "r²SCAN+rVV10 in the large cell": 0.29}, "below_the_conduction_band_eV": {"HSE06": 1.52, "screened hybrid": 1.7, "r²SCAN+rVV10": 1.28, "rev-vdW-DF2": 1.34, "r²SCAN+rVV10 with spin–orbit coupling": 1.26, "r²SCAN+rVV10 in the large cell": 1.28}}, {"transition": "(0/-1)", "from_the_vacuum_eV": {"HSE06": -4.54, "screened hybrid": -4.51, "r²SCAN+rVV10": -4.54, "rev-vdW-DF2": -4.58, "r²SCAN+rVV10 with spin–orbit coupling": -4.54, "r²SCAN+rVV10 in the large cell": -4.54}, "above_the_valence_band_eV": {"HSE06": 1.18, "screened hybrid": 1.48, "r²SCAN+rVV10": 1.04, "rev-vdW-DF2": 0.95, "r²SCAN+rVV10 with spin–orbit coupling": 0.94, "r²SCAN+rVV10 in the large cell": 1.04}, "below_the_conduction_band_eV": {"HSE06": 0.79, "screened hybrid": 0.96, "r²SCAN+rVV10": 0.53, "rev-vdW-DF2": 0.54, "r²SCAN+rVV10 with spin–orbit coupling": 0.52, "r²SCAN+rVV10 in the large cell": 0.53}}, {"transition": "(-1/-2)", "from_the_vacuum_eV": {"HSE06": -3.52, "screened hybrid": -3.47, "r²SCAN+rVV10": -3.49, "rev-vdW-DF2": -3.44, "r²SCAN+rVV10 with spin–orbit coupling": -3.48, "r²SCAN+rVV10 in the large cell": -3.53}, "above_the_valence_band_eV": {"HSE06": 2.2, "screened hybrid": 2.51, "r²SCAN+rVV10": 2.09, "rev-vdW-DF2": 2.09, "r²SCAN+rVV10 with spin–orbit coupling": 2.0, "r²SCAN+rVV10 in the large cell": 2.05}, "below_the_conduction_band_eV": {"HSE06": -0.22, "screened hybrid": -0.08, "r²SCAN+rVV10": -0.52, "rev-vdW-DF2": -0.6, "r²SCAN+rVV10 with spin–orbit coupling": -0.53, "r²SCAN+rVV10 in the large cell": -0.48}, "notes_on_the_results": {"caution": ["In HSE06 and the screened hybrid the perfect sheet's own level for trapped electrons is deeper than this one or within 0.2 eV of it, so in this step the defect holds them little better, if at all."]}}], "agreement_of_the_methods": "HSE06, r²SCAN+rVV10 and rev-vdW-DF2 agree on the sign of the formation energy from the elements, and span 0.24 eV, or 7% of the largest. HSE06, screened hybrid, r²SCAN+rVV10 and rev-vdW-DF2 agree on its charge at mid-gap. From the vacuum, the 4 functionals' (+1/0) levels span 0.13 eV, or 7% of HSE06's gap. From the vacuum, the 4 functionals' (0/-1) levels span 0.07 eV, or 4% of HSE06's gap. From the vacuum, the 4 functionals' (-1/-2) levels span 0.08 eV, or 4% of HSE06's gap.", "states": [{"charge": 1, "method": "HSE06", "net_spin_μB": 0, "structure": "One Ni lies 0.20 Å along the normal and 0.59 Å sideways from a site of Mo, with 5 Se at 2.31 (×2), 2.34 (×2) and 2.48 Å and 2 Mo at 2.86 Å. From it, that site's other neighbours are 1 Se at 3.31 Å. One H lies 1.24 Å beyond the sheet's outer plane of atoms, leaning from its nearest atom, with 1 Se at 1.48 Å. The Ni and the H are 4.77 Å apart.", "largest_moments_μB": ["Mo 0.55", "Mo -0.55", "Mo -0.35", "Mo 0.35", "Mo -0.07", "Mo 0.07"], "Bader_charges_e": ["Ni +0.32", "H -0.08"], "one_electron_levels_in_the_gap_eV": {"HSE06": ["0.05: up, filled, 67% on Mo, 30% on Se", "1.13: up, empty, 66% on Mo, 30% on Se", "1.22: up, empty, 49% on Mo, 36% on Se, 15% on Ni", "1.81: up, empty, 42% on Se, 38% on Mo, 20% on Ni", "1.90: up, empty, 51% on Mo, 36% on Se, 13% on Ni", "0.05: down, filled, 67% on Mo, 30% on Se", "1.13: down, empty, 66% on Mo, 30% on Se", "1.22: down, empty, 49% on Mo, 36% on Se, 15% on Ni", "1.81: down, empty, 43% on Se, 37% on Mo, 20% on Ni", "1.90: down, empty, 51% on Mo, 36% on Se, 13% on Ni"], "r²SCAN+rVV10 with spin–orbit coupling": ["0.03 (×2): filled", "0.61 (×2): empty", "0.75 (×2): empty", "1.11 (×2): empty"]}, "charge_correction_eV": 0.73, "nearest_atoms": ["Ni -1.55 0.89 -0.18", "H 1.55 -0.89 2.98", "Se 0.68 -0.39 1.90", "Se 0.40 -0.23 -1.21", "Se -1.05 2.58 -1.69", "Se -2.76 -0.38 -1.69", "Se -1.05 2.44 1.50", "Se -2.64 -0.31 1.50", "Se 3.97 -0.36 1.76", "Se 2.29 -3.26 1.76", "Mo -2.70 3.51 -0.07", "Mo -4.39 0.58 -0.07", "Mo 2.33 0.61 0.16", "Mo 0.64 -2.32 0.16", "Mo 0.65 3.51 -0.01", "Mo -2.71 -2.31 -0.01", "Se -4.35 2.51 -1.71", "Se -4.32 2.49 1.58", "Se 2.24 2.56 1.71", "Se -1.10 -3.23 1.71"], "next_states_found": [{"higher_by_eV": {"HSE06": 0.0}, "net_spin_μB": 2, "structure": "One Ni lies 0.20 Å along the normal and 0.58 Å sideways from a site of Mo, with 5 Se at 2.31 (×2), 2.34 (×2) and 2.48 Å and 2 Mo at 2.87 Å. From it, that site's other neighbours are 1 Se at 3.30 Å. One H lies 1.24 Å beyond the sheet's outer plane of atoms, leaning from its nearest atom, with 1 Se at 1.48 Å. The Ni and the H are 4.76 Å apart."}, {"higher_by_eV": {"HSE06": 0.22}, "net_spin_μB": 2, "structure": "One Ni lies 0.20 Å along the normal and 0.59 Å sideways from a site of Mo, with 5 Se at 2.31 (×2), 2.35 (×2) and 2.47 Å and 2 Mo at 2.87 Å. From it, that site's other neighbours are 1 Se at 3.65 Å. One H lies 1.78 Å along the normal and 0.83 Å sideways from a site of Mo, with 1 Se at 1.48 Å. The sheet bends by 0.1 Å across the cell. The Ni and the H are 2.47 Å apart."}]}, {"charge": 0, "method": "HSE06", "net_spin_μB": 1, "structure": "One Ni lies 0.20 Å along the normal and 0.61 Å sideways from a site of Mo, with 5 Se at 2.31 (×2), 2.33 (×2) and 2.47 Å and 2 Mo at 2.84 and 2.87 Å. From it, that site's other neighbours are 1 Se at 3.29 Å. One H lies 1.22 Å beyond the sheet's outer plane of atoms, leaning from its nearest atom, with 1 Se at 1.48 Å. The Ni and the H are 4.76 Å apart.", "largest_moments_μB": ["Mo 0.52", "Mo -0.37", "Mo 0.37", "Mo 0.35", "Mo 0.08", "Se 0.08", "Mo -0.07"], "Bader_charges_e": ["Ni +0.32", "H -0.09"], "one_electron_levels_in_the_gap_eV": {"HSE06": ["0.14: up, filled, 65% on Mo, 31% on Se", "0.43: up, filled, 64% on Mo, 32% on Se", "1.34: up, empty, 49% on Mo, 36% on Se, 14% on Ni", "1.89: up, empty, 63% on Mo, 29% on Se, 8% on Ni", "0.40: down, filled, 66% on Mo, 30% on Se", "1.22: down, empty, 66% on Mo, 29% on Se, 5% on Ni", "1.48: down, empty, 44% on Mo, 40% on Se, 15% on Ni"], "r²SCAN+rVV10 with spin–orbit coupling": ["0.13: filled", "0.41 (×2): filled", "0.71: empty", "0.88: empty", "0.98: empty", "1.26 (×2): empty"]}, "nearest_atoms": ["Ni -1.56 0.86 -0.19", "H 1.56 -0.86 2.96", "Se 0.70 -0.36 1.86", "Se 0.42 -0.20 -1.22", "Se -0.99 2.54 -1.67", "Se -2.76 -0.40 -1.71", "Se -1.01 2.39 1.47", "Se -2.64 -0.33 1.50", "Se 4.00 -0.34 1.75", "Se 2.31 -3.24 1.75", "Mo -4.38 0.56 -0.08", "Mo -2.65 3.51 -0.07", "Mo 0.66 -2.30 0.15", "Mo 2.36 0.65 0.15", "Mo -2.70 -2.32 -0.02", "Mo 0.73 3.50 0.00", "Se -4.30 2.51 -1.70", "Se -4.28 2.49 1.57", "Se 2.31 2.57 1.73", "Se -1.06 -3.21 1.70"], "next_states_found": [{"higher_by_eV": {"HSE06": 0.07}, "net_spin_μB": 3, "structure": "One Ni lies 0.18 Å along the normal and 0.59 Å sideways from a site of Mo, with 5 Se at 2.31 (×2), 2.33 (×2) and 2.57 Å and 2 Mo at 2.86 Å. From it, that site's other neighbours are 1 Se at 3.31 Å. One H lies 1.23 Å beyond the sheet's outer plane of atoms, leaning from its nearest atom, with 1 Se at 1.48 Å. The Ni and the H are 4.78 Å apart."}, {"higher_by_eV": {"HSE06": 0.24}, "net_spin_μB": 1, "structure": "One Ni lies 0.20 Å along the normal and 0.62 Å sideways from a site of Mo, with 5 Se at 2.30 (×2), 2.34 (×2) and 2.46 Å and 2 Mo at 2.83 and 2.87 Å. From it, that site's other neighbours are 1 Se at 3.64 Å. One H lies 1.76 Å along the normal and 0.80 Å sideways from a site of Mo, with 1 Se at 1.48 Å. The sheet bends by 0.1 Å across the cell. The Ni and the H are 2.46 Å apart. Its moments are opposed (a broken-symmetry state), so this isn't a true gap between multiplets."}]}, {"charge": -1, "method": "HSE06", "net_spin_μB": 0, "structure": "One Ni lies 0.20 Å along the normal and 0.63 Å sideways from a site of Mo, with 5 Se at 2.30 (×2), 2.32 (×2) and 2.46 Å and 2 Mo at 2.84 Å. From it, that site's other neighbours are 1 Se at 3.30 Å. One H lies 1.22 Å beyond the sheet's outer plane of atoms, leaning from its nearest atom, with 1 Se at 1.48 Å. The Ni and the H are 4.78 Å apart.", "largest_moments_μB": ["Mo 0.52", "Mo 0.50", "Mo -0.49", "Mo -0.47", "Mo -0.11", "Mo -0.11", "Se 0.09"], "Bader_charges_e": ["Ni +0.33", "H -0.11"], "one_electron_levels_in_the_gap_eV": {"HSE06": ["0.49 (×2): up, filled, 63% on Mo, 34% on Se", "1.55: up, empty, 50% on Mo, 35% on Se, 15% on Ni", "0.35: down, filled, 67% on Mo, 31% on Se", "0.55: down, filled, 64% on Mo, 30% on Se, 6% on Ni", "1.64: down, empty, 43% on Mo, 41% on Se, 16% on Ni"], "r²SCAN+rVV10 with spin–orbit coupling": ["0.45 (×2): filled", "0.58 (×2): filled", "1.11 (×2): empty", "1.43 (×2): empty"]}, "charge_correction_eV": 0.7, "nearest_atoms": ["Ni 1.55 0.90 -0.20", "H -1.55 -0.90 2.96", "Se -0.68 -0.40 1.86", "Se -0.40 -0.23 -1.20", "Se 2.71 -0.42 -1.69", "Se 0.99 2.56 -1.69", "Se 2.59 -0.33 1.47", "Se 1.01 2.41 1.47", "Se -2.33 -3.28 1.76", "Se -4.00 -0.38 1.76", "Mo 4.36 0.54 -0.08", "Mo 2.65 3.51 -0.08", "Mo -2.37 0.58 0.16", "Mo -0.67 -2.34 0.15", "Mo 2.68 -2.37 -0.01", "Mo -0.71 3.52 -0.01", "Se 4.29 2.48 -1.71", "Se 4.27 2.46 1.56", "Se 1.05 -3.25 1.71", "Se -2.28 2.54 1.71"], "next_states_found": [{"higher_by_eV": {"HSE06": 0.14}, "net_spin_μB": 2, "structure": "One Ni lies 0.19 Å along the normal and 0.63 Å sideways from a site of Mo, with 5 Se at 2.31 (×4) and 2.53 Å and 2 Mo at 2.84 Å. From it, that site's other neighbours are 1 Se at 3.32 Å. One H lies 1.23 Å beyond the sheet's outer plane of atoms, leaning from its nearest atom, with 1 Se at 1.49 Å. The Ni and the H are 4.78 Å apart. Its moments are opposed (a broken-symmetry state), so this isn't a true gap between multiplets."}, {"higher_by_eV": {"HSE06": 0.28}, "net_spin_μB": 0, "structure": "One Ni lies 0.20 Å along the normal and 0.65 Å sideways from a site of Mo, with 5 Se at 2.29 (×2), 2.33 (×2) and 2.44 Å and 2 Mo at 2.83 Å. From it, that site's other neighbours are 1 Se at 3.61 Å. One H lies 1.73 Å along the normal and 0.74 Å sideways from a site of Mo, with 1 Se at 1.48 Å. The sheet bends by 0.1 Å across the cell. The Ni and the H are 2.42 Å apart."}]}, {"charge": -2, "method": "HSE06", "net_spin_μB": 1, "structure": "One Ni lies 0.21 Å along the normal and 0.64 Å sideways from a site of Mo, with 5 Se at 2.31 (×4) and 2.53 Å and 2 Mo at 2.86 Å. From it, that site's other neighbours are 1 Se at 3.31 Å. One H lies 1.21 Å beyond the sheet's outer plane of atoms, leaning from its nearest atom, with 1 Se at 1.49 Å. The Ni and the H are 4.79 Å apart.", "largest_moments_μB": ["Mo 0.55", "Mo 0.55", "Ni 0.51", "Mo -0.50", "Mo -0.49", "Mo 0.12", "Mo 0.12"], "Bader_charges_e": ["Ni +0.39", "H -0.13"], "one_electron_levels_in_the_gap_eV": {"HSE06": ["0.59: up, filled, 60% on Mo, 36% on Se", "0.66: up, filled, 62% on Mo, 34% on Se", "0.94: up, filled, 52% on Mo, 37% on Se, 11% on Ni", "0.46: down, filled, 67% on Mo, 31% on Se", "0.73: down, filled, 62% on Mo, 32% on Se, 6% on Ni"], "r²SCAN+rVV10 with spin–orbit coupling": ["0.61 (×2): filled", "0.68: filled", "0.78: filled", "0.95: filled", "1.43: empty"]}, "charge_correction_eV": 2.86, "nearest_atoms": ["Ni 1.56 0.90 -0.21", "H -1.56 -0.90 2.95", "Se -0.71 -0.41 1.83", "Se -0.45 -0.26 -1.20", "Se 1.01 2.57 -1.71", "Se 2.73 -0.41 -1.71", "Se 1.02 2.41 1.46", "Se 2.60 -0.32 1.46", "Se -4.02 -0.40 1.77", "Se -2.36 -3.29 1.77", "Mo 4.40 0.57 -0.08", "Mo 2.70 3.52 -0.08", "Mo -2.40 0.55 0.15", "Mo -0.73 -2.36 0.15", "Mo -0.68 3.53 -0.02", "Mo 2.72 -2.35 -0.02", "Se 4.32 2.49 -1.71", "Se 4.29 2.48 1.57", "Se -2.26 2.52 1.69", "Se 1.05 -3.22 1.69"], "next_states_found": [{"higher_by_eV": {"HSE06": 0.12}, "net_spin_μB": 1, "structure": "One Ni lies 0.25 Å along the normal and 0.58 Å sideways from a site of Mo, with 5 Se at 2.38, 2.41 (×2), 2.45 and 2.47 Å and 2 Mo at 2.87 Å. From it, that site's other neighbours are 1 Se at 3.27 Å. One H lies 1.20 Å beyond the sheet's outer plane of atoms, leaning from its nearest atom, with 1 Se at 1.49 Å. The Ni and the H are 4.75 Å apart. Its moments are opposed (a broken-symmetry state), so this isn't a true gap between multiplets."}, {"higher_by_eV": {"HSE06": 0.19}, "net_spin_μB": 1, "structure": "One Ni lies 0.20 Å along the normal and 0.66 Å sideways from a site of Mo, with 5 Se at 2.31 (×2), 2.33 (×2) and 2.53 Å and 2 Mo at 2.85 Å. From it, that site's other neighbours are 1 Se at 3.65 Å. One H lies 1.65 Å along the normal and 0.79 Å sideways from a site of Mo, with 1 Se at 1.49 Å. The sheet bends by 0.1 Å across the cell. The Ni and the H are 2.39 Å apart. Its moments are opposed (a broken-symmetry state), so this isn't a true gap between multiplets."}]}], "lowest_neutral_shapes_of_the_search": [{"method": "r²SCAN+rVV10, roughly, in the small cell", "above_the_lowest_eV": 0.0, "net_spin_μB": 1, "structure": "One Ni lies 0.22 Å along the normal and 0.61 Å sideways from a site of Mo, with 5 Se at 2.33 (×4) and 2.46 Å and 2 Mo at 2.84 and 2.89 Å. From it, that site's other neighbours are 1 Se at 3.32 Å. One H lies 1.23 Å beyond the sheet's outer plane of atoms, leaning from its nearest atom, with 1 Se at 1.48 Å. The Ni and the H are 4.80 Å apart."}, {"method": "r²SCAN+rVV10, roughly, in the small cell", "above_the_lowest_eV": 0.22, "net_spin_μB": 1, "structure": "One Ni lies 0.22 Å along the normal and 0.63 Å sideways from a site of Mo, with 5 Se at 2.31 (×2), 2.35 (×2) and 2.45 Å and 2 Mo at 2.84 and 2.88 Å. From it, that site's other neighbours are 1 Se at 3.66 Å. One H lies 1.74 Å along the normal and 0.80 Å sideways from a site of Mo, with 1 Se at 1.48 Å. The Ni and the H are 2.46 Å apart."}, {"method": "r²SCAN+rVV10, roughly, in the small cell", "above_the_lowest_eV": 1.64, "net_spin_μB": 5, "structure": "One Ni lies 0.07 Å sideways from a site of Mo, with 6 Se at 2.49 (×2), 2.50 and 2.52 (×3) Å and 3 Mo at 3.29 (×2) and 3.33 Å. One H lies 0.21 Å beyond the sheet's outer plane of atoms, with 1 Se at 1.61 Å and 1 Mo at 1.93 Å. The Ni and the H are 3.63 Å apart."}], "run_times": ["r²SCAN+rVV10 single point in our DFT code (48 atoms): 16 s on 4 vCPUs (AMD EPYC).", "r²SCAN+rVV10 rough relaxations of the search, up to eight in turn, in our DFT code, 19 runs (49 atoms): 112 to 2,400 s each on 4 vCPUs (AMD EPYC 9755).", "relaxations with a learned potential, and not DFT (49 atoms): 7 s on one shared H100.", "r²SCAN+rVV10 single point in our DFT code, 6 runs (108 to 109 atoms): 47 to 378 s each on 16 vCPUs (AMD EPYC, AMD EPYC 9755, Intel Xeon 6975P-C).", "r²SCAN+rVV10 relaxation in our DFT code, 19 runs (109 atoms): 172 to 634 s each on 16 vCPUs (AMD EPYC 9755, Intel Xeon 6975P-C, Intel Xeon Platinum 8375C).", "HSE06 single point in our DFT code (108 atoms): 20 s on one H200.", "HSE06 relaxation in our DFT code, 21 runs (109 atoms): 16 to 70 s each on one H100.", "HSE06 search for a lower electronic state in our DFT code, 4 runs (109 atoms): 141 to 221 s each on one H100.", "r²SCAN+rVV10 search for a lower electronic state in our DFT code, 5 runs (109 atoms): 1,258 to 3,013 s each on 16 vCPUs (AMD EPYC 9755).", "screened hybrid single point in our DFT code (108 atoms): 43 s on one H200.", "screened hybrid single point with a search for a lower electronic state in our DFT code, 4 runs (109 atoms): 160 to 197 s each on one H100.", "rev-vdW-DF2 single point in our DFT code (108 atoms): 37 s on 16 vCPUs (AMD EPYC).", "rev-vdW-DF2 relaxation with a search for a lower electronic state in our DFT code, 4 runs (109 atoms): 137 to 674 s each on 16 vCPUs (AMD EPYC 9755, Intel Xeon 6975P-C).", "r²SCAN+rVV10 spin–orbit single point in our DFT code (108 atoms): 20 s on one H200.", "r²SCAN+rVV10 spin–orbit single point with a search for a lower electronic state in our DFT code, 4 runs (109 atoms): 24 to 71 s each on one H100.", "r²SCAN+rVV10 single point in our DFT code (243 atoms): 16 s on one H100.", "r²SCAN+rVV10 relaxation in our DFT code, 4 runs (244 atoms): 20 to 40 s each on one H100."]}